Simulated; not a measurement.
{"material": "amorphous SiO₂/largely crystalline HfO₂ with an oxide layer of 50% Nb and 50% Zr, at 10.9×10¹⁴ cations/cm²", "family": "thinner and thicker dipole layers between amorphous silica and largely crystalline hafnia", "design": {"dopant": "Zr", "codopant": "Nb", "share": 50, "cations": 12}, "added_cations_1e14_per_cm2": {"Nb": 5.44, "Zr": 5.44}, "method": "Learned potentials made this structure. NEP89 quenched the two films, and PET-MAD relaxed them, and then, with every mass set to 25 u, melted the middle of the stack at 5000 K, held it at 3200 K for 4.5 ps, cooled it to 1400 K in 9 ps and then to 100 K, and relaxed it. r²SCAN at 500 eV (PAW, Γ point, dipole correction) then relaxed it for up to 12 steps, towards 0.12 eV/Å. Atoms tagged 0 stayed where the potentials put them, and those tagged 2 moved as one body. The undoped stacks' and crystalline oxides' values were calculated beforehand in the DFT code, with the same PAW files. A threshold shift is the vacuum step of a blank, which is the same stack with a layer of HfO₂, less this stack's. The blank's layer has as many cations as this one. What HSE06 adds to the blank is taken from a blank with eight. No cell was tested for whether bonds still join the silica to the hafnia.", "check_against_measurements": "At this dose the method failed its check. With La, Al and Y, mean shifts from the blank were 0.37 V off, where predicting no shift gives 0.29, though the three came out in the measured order. From the stack with no layer, which wasn't the check's zero, they were 0.20 V off. The measured values were interpolated or scaled from other doses, and the other elements and quantities are unchecked at this one. No measured shift was compared for Nb. No measured shift was compared for Zr.", "limits": "There is no silicon channel, gate metal or fixed charge, and the layer was put at the interface by hand. The potentials have no explicit long-range electrostatics. PET-MAD's energies favour large dipoles more than r²SCAN's do, so it probably exaggerates differences between layers. The slab's free faces can set its gap. The melt's height is fixed by an assumed volume for each oxide, which the added thickness mostly repeats.", "note": "This is one small glass. Its step scatters from glass to glass by 0.6 to 1.2 V, depending on the layer, so only the mean of many is a prediction. A state's shares are as the DFT code divides it among the atoms, and another division would give other shares.", "zero_of_the_shifts": "The blank only adds HfO₂ to HfO₂, which should shift nothing, yet its vacuum step lies 0.41 ± 0.05 V from that of the stack with no layer, for an unknown cause. So the zero of these shifts is unsure by about that much, and those from the blank were mostly more negative than the measured ones. This layer's mean shift is negative from the blank and positive from the stack with no layer, so the calculation doesn't show which way it moves a threshold.", "threshold_shift_of_all_cells_V": {"mean": -0.252, "standard_error": 0.07, "cells": 127, "mean_from_the_stack_with_no_layer": 0.148}, "r2SCAN": {"vacuum_step_hafnia_less_silica_eV": -2.553, "slab_gap_eV": 3.246, "highest_filled_state_shares": {"Si": 0.03, "O": 0.95, "Hf": 0.0, "Zr": 0.0, "Nb": 0.0}, "lowest_empty_state_shares": {"Si": 0.01, "O": 0.32, "Hf": 0.02, "Zr": 0.01, "Nb": 0.64}, "threshold_shift_V": 0.948, "largest_force_left_eV_per_angstrom": 0.054, "dopants": {"Nb": {"effective_coordination_number": 4.79, "oxygen_bond_angstrom": 1.932, "share_of_its_oxygens_on_Si": 0.15, "share_of_its_oxygens_on_Hf": 0.46}, "Zr": {"effective_coordination_number": 5.6, "oxygen_bond_angstrom": 2.098, "share_of_its_oxygens_on_Si": 0.29, "share_of_its_oxygens_on_Hf": 0.56}}, "Si_O_Si_bridges": 42, "oxygens_on_one_Si": 13, "O_O_bonds": 0}, "structure_from_the_learned_potentials": {"cell_angstrom": [10.5, 10.5, 31.0], "elements": "Si Si Si O Si O Si O O O O Si Si Si Si O O Si O Si Si O O Si O Si O O Si O O Si O Si O Si Si O Si Si Si O O O O O O O O Si O O O O Si O O O O O O O O O O O O O O O O O O Hf Hf O O O O O O O O O Hf O O O O O O O O Hf O O O Hf O Hf O O Hf O Hf Hf Hf O O O Hf O O Hf Hf O O Hf O O Hf Hf O O O Hf Hf O O Hf Hf O Hf O O O O Hf Hf O O Hf O O O O O Zr Zr Nb O O Zr Nb Nb O O Nb O O O O O O O O Zr O O O O O O Nb O Zr O Zr O O O O Nb", "tags": "101111000111011101011101101001101000010001110000010101001001000001010111211112112111222122212111221211221122222222112222112121111211212112121221111111111111111111111111111111111111111", "positions_angstrom": [[2.868, 6.962, 11.405], [4.583, 10.281, 6.229], [5.659, 5.92, 11.184], [1.948, 0.36, 11.856], [6.531, 5.1, 17.433], [8.289, 4.043, 10.198], [7.96, 3.932, 8.614], [3.571, 0.845, 5.471], [2.392, 4.998, 7.733], [2.875, 3.782, 10.439], [5.843, 6.756, 9.804], [8.022, 7.466, 11.844], [2.43, 1.911, 5.988], [3.307, 0.933, 12.572], [4.37, 3.161, 10.534], [2.813, 0.383, 9.632], [4.439, 0.126, 7.832], [1.654, 4.194, 11.401], [9.932, 1.533, 7.487], [9.382, 3.802, 11.379], [8.445, 0.984, 11.514], [4.37, 6.518, 12.036], [4.771, 2.489, 9.009], [1.966, 9.85, 10.558], [5.415, 4.322, 10.927], [3.667, 1.329, 8.633], [3.148, 6.426, 9.816], [2.744, 3.464, 5.56], [8.448, 7.494, 6.786], [6.956, 8.643, 12.05], [4.28, 2.421, 16.192], [3.612, 7.319, 6.516], [8.944, 10.363, 12.668], [7.721, 10.218, 6.047], [0.664, 5.128, 5.867], [2.115, 6.365, 8.564], [6.062, 6.389, 8.254], [9.029, 2.383, 12.068], [2.249, 4.91, 6.108], [8.604, 1.15, 8.341], [9.87, 1.815, 5.883], [1.701, 3.874, 12.978], [0.564, 9.211, 9.906], [9.01, 7.558, 10.554], [9.361, 3.34, 5.546], [0.924, 1.578, 5.418], [7.606, 2.42, 8.156], [9.434, 7.773, 8.063], [8.337, 8.736, 5.745], [10.188, 7.85, 9.472], [4.711, 6.505, 7.394], [4.149, 2.047, 11.706], [7.852, 10.403, 7.66], [6.85, 0.886, 11.675], [9.651, 4.77, 6.289], [9.295, 4.494, 7.862], [0.668, 6.581, 9.248], [6.132, 10.405, 5.702], [3.072, 6.178, 5.46], [9.565, 4.954, 12.496], [4.128, 8.732, 5.93], [7.008, 7.414, 7.479], [8.808, 6.131, 5.955], [6.715, 4.896, 8.244], [2.352, 7.602, 7.525], [3.918, 4.99, 14.603], [8.712, 0.802, 5.304], [1.551, 5.855, 11.54], [2.51, 1.845, 7.615], [8.885, 0.832, 9.928], [7.087, 6.122, 11.944], [0.338, 3.649, 10.654], [8.584, 1.646, 25.623], [3.645, 6.898, 14.585], [8.497, 0.011, 21.45], [9.23, 10.004, 19.664], [6.609, 10.118, 20.847], [8.554, 3.397, 23.668], [9.986, 10.314, 15.931], [9.832, 5.142, 22.005], [0.899, 8.632, 25.696], [5.105, 8.789, 18.115], [5.513, 10.483, 16.303], [1.939, 5.128, 21.657], [4.708, 5.134, 24.153], [8.587, 8.638, 25.632], [8.551, 10.385, 23.676], [2.562, 10.247, 16.429], [5.828, 3.388, 23.856], [3.338, 1.639, 25.635], [8.557, 6.896, 23.667], [7.487, 1.978, 20.83], [0.584, 6.891, 23.867], [3.209, 3.536, 21.548], [0.429, 8.429, 17.947], [10.232, 3.345, 20.082], [3.339, 8.629, 25.623], [7.298, 6.887, 25.249], [4.473, 1.566, 22.022], [9.964, 5.142, 24.154], [5.012, 5.021, 18.128], [1.036, 5.366, 15.092], [7.292, 3.392, 25.249], [3.305, 6.868, 23.675], [5.798, 5.312, 20.194], [2.847, 10.413, 21.586], [9.964, 8.637, 24.166], [3.298, 10.391, 23.678], [3.299, 3.379, 23.669], [3.337, 5.125, 25.629], [9.964, 1.64, 24.161], [0.897, 1.64, 25.691], [0.894, 5.14, 25.687], [7.295, 10.389, 25.257], [5.392, 8.594, 20.138], [1.787, 8.668, 21.758], [0.576, 3.39, 23.87], [2.049, 10.386, 25.266], [6.148, 8.635, 25.68], [0.577, 10.387, 23.883], [8.794, 3.365, 21.523], [4.085, 0.073, 17.718], [6.143, 5.138, 25.678], [1.344, 10.463, 20.089], [8.584, 5.146, 25.62], [8.461, 6.681, 21.572], [5.632, 1.457, 20.357], [9.436, 8.668, 21.914], [7.978, 8.994, 17.509], [2.047, 6.882, 25.26], [6.35, 8.468, 16.365], [5.187, 8.094, 14.775], [4.707, 1.639, 24.158], [4.374, 6.825, 20.06], [6.145, 1.645, 25.682], [9.684, 1.555, 22.065], [1.734, 6.996, 19.908], [4.715, 8.633, 24.156], [0.622, 5.252, 19.953], [5.823, 10.389, 23.872], [6.597, 1.509, 14.45], [2.048, 3.386, 25.257], [5.83, 6.884, 23.858], [4.514, 5.182, 22.036], [7.326, 5.027, 18.85], [6.819, 7.263, 20.61], [4.799, 3.414, 20.198], [6.34, 10.173, 13.177], [2.445, 3.673, 14.947], [0.841, 6.99, 16.757], [0.737, 9.88, 13.889], [4.37, 8.685, 21.963], [0.396, 6.145, 13.434], [1.151, 1.866, 19.535], [9.476, 9.221, 14.186], [5.338, 1.626, 18.364], [6.712, 3.764, 16.51], [1.409, 0.563, 15.239], [2.005, 1.852, 21.453], [2.471, 4.194, 16.883], [2.624, 7.261, 16.302], [7.791, 1.234, 17.2], [4.389, 10.298, 12.946], [10.431, 1.327, 18.286], [2.206, 3.724, 19.596], [2.768, 8.547, 11.036], [2.993, 6.913, 21.557], [2.263, 7.281, 13.187], [6.655, 6.505, 16.662], [9.7, 6.804, 20.054], [9.184, 7.58, 13.05], [2.725, 1.519, 14.007], [4.126, 10.362, 19.938], [6.177, 1.922, 16.136], [2.678, 1.562, 18.434], [3.731, 3.403, 18.018], [0.431, 5.629, 17.946], [0.386, 8.57, 20.078], [0.933, 2.239, 15.657], [7.642, 9.308, 14.81], [7.35, 4.869, 21.492], [10.315, 7.624, 15.196], [9.044, 10.489, 17.634]]}, "structure_after_r2SCAN": {"cell_angstrom": [10.5, 10.5, 31.0], "elements": "Si Si Si O Si O Si O O O O Si Si Si Si O O Si O Si Si O O Si O Si O O Si O O Si O Si O Si Si O Si Si Si O O O O O O O O Si O O O O Si O O O O O O O O O O O O O O O O O O Hf Hf O O O O O O O O O Hf O O O O O O O O Hf O O O Hf O Hf O O Hf O Hf Hf Hf O O O Hf O O Hf Hf O O Hf O O Hf Hf O O O Hf Hf O O Hf Hf O Hf O O O O Hf Hf O O Hf O O O O O Zr Zr Nb O O Zr Nb Nb O O Nb O O O O O O O O Zr O O O O O O Nb O Zr O Zr O O O O Nb", "tags": "101111000111011101011101101001101000010001110000010101001001000001010111211112112111222122212111221211221122222222112222112121111211212112121221111111111111111111111111111111111111111", "positions_angstrom": [[2.858, 6.93, 11.364], [4.583, 10.281, 6.229], [5.688, 5.898, 11.17], [1.998, 0.338, 11.825], [6.85, 5.007, 17.25], [8.277, 4.024, 10.202], [7.96, 3.932, 8.614], [3.571, 0.845, 5.471], [2.392, 4.998, 7.733], [2.88, 3.707, 10.374], [5.858, 6.753, 9.81], [8.069, 7.395, 11.822], [2.43, 1.911, 5.988], [3.381, 0.873, 12.513], [4.386, 3.137, 10.516], [2.807, 0.365, 9.606], [4.439, 0.126, 7.832], [1.654, 4.101, 11.324], [9.932, 1.533, 7.487], [9.383, 3.737, 11.353], [8.48, 0.929, 11.483], [4.398, 6.534, 12.02], [4.771, 2.489, 9.009], [1.966, 9.834, 10.523], [5.401, 4.314, 10.936], [3.667, 1.329, 8.633], [3.166, 6.378, 9.804], [2.744, 3.464, 5.56], [8.448, 7.494, 6.786], [7.032, 8.578, 12.063], [4.562, 2.37, 16.018], [3.612, 7.319, 6.516], [9.118, 10.298, 12.553], [7.721, 10.218, 6.047], [0.664, 5.128, 5.867], [2.115, 6.365, 8.564], [6.062, 6.389, 8.254], [9.011, 2.337, 12.067], [2.249, 4.91, 6.108], [8.604, 1.15, 8.341], [9.87, 1.815, 5.883], [1.752, 3.728, 12.882], [0.537, 9.216, 9.913], [9.005, 7.495, 10.511], [9.361, 3.34, 5.546], [0.924, 1.578, 5.418], [7.606, 2.42, 8.156], [9.434, 7.773, 8.063], [8.337, 8.736, 5.745], [10.19, 7.848, 9.46], [4.711, 6.505, 7.394], [4.211, 2.013, 11.684], [7.852, 10.403, 7.66], [6.898, 0.754, 11.668], [9.651, 4.77, 6.289], [9.295, 4.494, 7.862], [0.684, 6.589, 9.27], [6.132, 10.405, 5.702], [3.072, 6.178, 5.46], [9.6, 4.883, 12.471], [4.128, 8.732, 5.93], [7.008, 7.414, 7.479], [8.808, 6.131, 5.955], [6.715, 4.896, 8.244], [2.352, 7.602, 7.525], [4.032, 4.92, 14.388], [8.712, 0.802, 5.304], [1.571, 5.758, 11.505], [2.51, 1.845, 7.615], [8.918, 0.822, 9.909], [7.112, 6.068, 11.943], [0.324, 3.56, 10.606], [8.786, 1.552, 25.397], [3.857, 6.834, 14.31], [8.717, -0.079, 21.251], [9.495, 9.932, 19.496], [6.844, 10.021, 20.63], [8.756, 3.303, 23.443], [10.147, 10.261, 15.775], [10.056, 5.045, 21.78], [1.101, 8.538, 25.471], [5.324, 8.684, 17.907], [5.726, 10.389, 16.087], [2.17, 5.035, 21.46], [4.91, 5.04, 23.927], [8.789, 8.544, 25.407], [8.753, 10.292, 23.451], [2.747, 10.156, 16.301], [6.03, 3.294, 23.631], [3.54, 1.545, 25.409], [8.759, 6.802, 23.442], [7.718, 1.878, 20.618], [0.786, 6.797, 23.642], [3.43, 3.446, 21.318], [0.656, 8.338, 17.762], [10.478, 3.245, 19.862], [3.541, 8.536, 25.397], [7.5, 6.794, 25.023], [4.7, 1.468, 21.8], [10.166, 5.048, 23.928], [5.317, 4.94, 17.92], [1.137, 5.26, 15.0], [7.494, 3.298, 25.023], [3.507, 6.774, 23.449], [6.05, 5.218, 19.991], [3.087, 10.312, 21.352], [10.166, 8.543, 23.94], [3.5, 10.297, 23.452], [3.501, 3.285, 23.443], [3.539, 5.031, 25.403], [10.166, 1.546, 23.935], [1.099, 1.546, 25.466], [1.096, 5.046, 25.461], [7.497, 10.296, 25.031], [5.634, 8.494, 19.921], [2.025, 8.57, 21.536], [0.778, 3.296, 23.645], [2.251, 10.292, 25.041], [6.35, 8.541, 25.455], [0.779, 10.293, 23.657], [9.026, 3.271, 21.286], [4.323, -0.028, 17.504], [6.345, 5.045, 25.452], [1.624, 10.36, 19.848], [8.786, 5.052, 25.394], [8.702, 6.597, 21.342], [5.867, 1.361, 20.137], [9.657, 8.573, 21.714], [8.164, 8.908, 17.434], [2.249, 6.788, 25.034], [6.59, 8.358, 16.203], [5.405, 8.02, 14.611], [4.909, 1.545, 23.933], [4.62, 6.729, 19.84], [6.347, 1.551, 25.456], [9.91, 1.469, 21.851], [1.992, 6.889, 19.684], [4.917, 8.54, 23.93], [0.861, 5.159, 19.735], [6.025, 10.295, 23.647], [6.853, 1.423, 14.31], [2.25, 3.292, 25.032], [6.032, 6.79, 23.632], [4.741, 5.09, 21.815], [7.622, 4.91, 18.678], [7.065, 7.169, 20.377], [5.037, 3.321, 19.983], [6.386, 10.075, 13.193], [2.57, 3.609, 14.795], [1.074, 6.883, 16.558], [0.93, 9.791, 13.803], [4.602, 8.593, 21.739], [0.447, 6.066, 13.371], [1.406, 1.775, 19.307], [9.656, 9.177, 14.028], [5.6, 1.521, 18.154], [7.029, 3.681, 16.322], [1.54, 0.503, 15.186], [2.237, 1.755, 21.228], [2.728, 4.153, 16.724], [2.832, 7.169, 16.05], [8.015, 1.154, 17.097], [4.438, 10.213, 12.882], [10.696, 1.203, 18.075], [2.453, 3.65, 19.392], [2.752, 8.508, 10.964], [3.229, 6.815, 21.328], [2.297, 7.235, 13.089], [6.98, 6.417, 16.489], [9.951, 6.723, 19.844], [9.283, 7.505, 12.977], [2.849, 1.463, 13.96], [4.373, 10.268, 19.717], [6.438, 1.862, 15.987], [2.956, 1.506, 18.237], [4.002, 3.343, 17.816], [0.654, 5.527, 17.757], [0.638, 8.475, 19.847], [1.108, 2.188, 15.614], [7.844, 9.232, 14.733], [7.583, 4.781, 21.293], [10.48, 7.533, 15.074], [9.246, 10.385, 17.495]]}, "run_times": ["melt and quench of 2 cells with the learned potential PET-MAD, 64 runs (183 atoms): 2,606 to 5,944 s each on 4 vCPUs (AMD EPYC, Intel Xeon).", "r²SCAN relaxation, 127 runs (183 atoms): 111 to 763 s each on 16 vCPUs (AMD EPYC, Intel Xeon).", "HSE06 single point, 4 runs (183 atoms): 611 to 882 s each on 16 vCPUs (AMD EPYC, Intel Xeon)."]}